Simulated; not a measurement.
{"formula": "BaInSn", "space_group": "Imm2", "property": "relaxed structure and formation energy", "method": {"name": "r²SCAN", "program": "dft", "known_error": "On alloys and other crystals with few anions or none in our tests, it missed measured formation enthalpies by 0.05 eV per atom and volumes by 1.5% on average. Its competing phases and elements may have used any of our builds. Put on one zero, their energies agreed within 0.13 meV per atom in nine of ten, but about one magnetic run in fifty ended in another state."}, "notes": ["A learned potential took the relaxation's first steps, and DFT finished it. No distortion of lower symmetry was looked for, except any that an order of spins or orbitals brings, so the crystal may be unstable against one.", "The values with spin–orbit coupling rest on a further run, with no atom moved. All the others leave it out.", "The hull is built from a list of measured and predicted phases of these elements, in the same method. Most of those were relaxed by a learned potential and then loosely by DFT, which in a few left the potential's cell as it was.", "The states at the Fermi level are averaged over about 0.1 eV.", "A label such as Ba1 counts that element's sites, in the structure's order.", "The formation energy is relative to bcc Ba, tetragonal In and grey Sn.", "r²SCAN puts grey tin, the reference for Sn, about 0.1 eV per atom too far below white tin, the metal (against the real difference in Mehl et al., arXiv:2010.07168). So a metal's formation energy can be about 0.1 eV too high for each Sn atom, as our fit to measured intermetallics also finds, with a wide scatter. That changes its energy above the hull only where elemental Sn is a competing phase."], "structure": {"cell": {"a": 4.891, "b": 10.005, "c": 8.531}, "sites": [["Ba", "2a", 0, 0, 0], ["Ba", "2b", 0, 0.5, 0.049], ["In", "4d", 0, 0.1859, 0.3472], ["Sn", "4d", 0, 0.249, 0.6813]], "relaxed_in": "r²SCAN", "before_relaxation": {"source": "a calculated one from the Alexandria database", "space_group": "Imm2", "cell": {"a": 4.943, "b": 9.964, "c": 8.605}, "sites": [["Ba", "2a", 0, 0, 0], ["Ba", "2b", 0, 0.5, 0.0525], ["In", "4d", 0, 0.1851, 0.3488], ["Sn", "4d", 0, 0.2499, 0.6827]]}}, "values": {"formation_energy_eV_per_atom": -0.671, "energy_above_hull_meV_per_atom": 31, "cohesive_energy_eV_per_atom": 3.24, "band_gap_eV": 0.0, "states_at_fermi_level_per_eV_per_atom": 0.13, "unenhanced_sommerfeld_coefficient_mJ_per_K2_per_mol_of_atoms": 0.29, "density_g_per_cm3": 5.9, "volume_Å3_per_atom": 34.78, "magnetic_order": "none", "formation_energy_with_spin_orbit_eV_per_atom": -0.675, "band_gap_with_spin_orbit_eV": 0.0, "states_at_fermi_level_with_spin_orbit_per_eV_per_atom": 0.12, "dimensions_of_bonding": 3, "is_polar": true, "nearest_neighbours_Å": {"In–Sn": 2.9, "Ba–In": 3.5}, "neighbours": {"Ba1": "6 In (2 at 3.50 and 4 at 4.19 Å), 6 Sn (2 at 3.69 and 4 at 3.83 Å) and 2 Ba at 4.56 Å", "Ba2": "6 In (4 at 3.52 and 2 at 4.04 Å), 6 Sn (4 at 3.67 and 2 at 4.02 Å) and 2 Ba at 4.56 Å", "In": "3 Sn (2 at 2.90 and 1 at 2.92 Å), 6 Ba (3 at 3.50 to 3.52 and 3 at 4.04 to 4.19 Å) and 1 In at 3.72 Å", "Sn": "3 In (2 at 2.90 and 1 at 2.92 Å) and 6 Ba at 3.67 to 4.02 Å"}, "lowest_mixture_of_other_formulas": [{"formula": "BaIn2", "space_group": "Imma", "share_of_atoms": 0.5, "formation_energy_eV_per_atom": -0.655, "structure_is_from": "the Materials Project"}, {"formula": "BaSn2", "space_group": "P-3m1", "share_of_atoms": 0.5, "formation_energy_eV_per_atom": -0.696, "structure_is_from": "the Materials Project"}], "energy_above_that_mixture_meV_per_atom": 4}, "notes_on_the_results": {"notes": ["The crystal lies 31 meV per atom above another structure of this formula, one from OQMD in space group P6_3/mmc. That structure has a formation energy of −0.702 eV per atom and 34.9 Å³ per atom, and is listed with 12 atoms in its primitive cell. On its own mesh of k-points, that structure's gap is zero in r²SCAN.", "No moments survive from a start with parallel spins.", "It has no gap, as the valence and conduction bands overlap, by at least 0.47 eV.", "With spin–orbit coupling it has no gap, as the valence and conduction bands overlap by at least 0.44 eV. Without it there is none, as they overlap by at least 0.47 eV. The two overlaps come from different k-points, so a change in them needn't all be the coupling's."]}, "run_times": {"relaxation_and_ground_state": ["The learned potential PET-MAD, first guess at the structure, which DFT may not use (6 atoms): 33 s on 4 vCPUs (AMD EPYC).", "r²SCAN single point, 4 runs (6 atoms): from 14 s (160 k-points, light settings) to 37 s (500 k-points) on 4 vCPUs (Intel Xeon), summing to 1.7 min.", "r²SCAN relaxation (6 atoms, 256 k-points, 5 steps): 8 s on 16 vCPUs (AMD EPYC).", "r²SCAN single point with band energies, 2 runs (6 atoms, 256 k-points): 12 s (bands at 574 k-points) and 15 s (bands at 228 k-points) on 16 vCPUs.", "r²SCAN single point with band energies, 2 runs (6 atoms, 256 k-points): 17 s (bands at 11 k-points) and 20 s (bands at 22 k-points) on 4 vCPUs (Intel Xeon).", "r²SCAN single point with density of states (6 atoms, 108 k-points, 864-point k-mesh for the density of states): 40 s on 4 vCPUs (Intel Xeon).", "r²SCAN+SOC single point with density of states (6 atoms, 108 k-points, 864-point k-mesh for the density of states): 17 s on 16 vCPUs (AMD EPYC).", "r²SCAN+SOC single point with band energies (6 atoms, 108 k-points, bands at 10 k-points): 12 s on 16 vCPUs (AMD EPYC).", "Together these used 31 vCPU-minutes."]}}